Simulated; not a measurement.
{"formula": "La2Ir4GeAs3", "space_group": "P-4m2", "property": "plasma frequency and Fermi velocity", "method": {"name": "r²SCAN", "program": "The DFT code and BoltzTraP2 26.3.1", "known_error": "In our tests on 28 metals, its plasma frequencies missed the measured ones by 13% in the median and were mostly too high, most of all in the magnets Fe and FeSn, at 1.7 and 2.6 times the measured."}, "notes": ["BoltzTraP2 interpolated the bands from 680 irreducible k-points. The sums over the Fermi surface are at 300 K, without spin–orbit coupling. The plasma frequency is Drude's, unscreened. All electrons are taken to have one mean free path λ, which isn't calculated. Correlations that make electrons heavier are left out."], "values": {"plasma_frequency_eV": 3.52, "rms_fermi_velocity_1e5_m_per_s": 4.01, "resistivity_times_mean_free_path_1e-16_ohm_m2": 17.6, "lowest_plasma_frequency_eV": 2.59, "highest_plasma_frequency_eV": 3.9, "resistivity_times_mean_free_path_along_best_axis_1e-16_ohm_m2": 14.8, "resistivity_times_mean_free_path_along_worst_axis_1e-16_ohm_m2": 28.2}, "structure": {"cell": {"a": 4.284, "c": 10.142}, "sites": [["La", "2g", 0, 0.5, 0.2554], ["Ir", "1a", 0, 0, 0], ["Ir", "1b", 0.5, 0.5, 0], ["Ir", "2g", 0, 0.5, 0.6211], ["Ge", "1c", 0.5, 0.5, 0.5], ["As", "1d", 0, 0, 0.5], ["As", "2g", 0, 0.5, 0.8625]], "relaxed_in": "r²SCAN", "starting_structure": "a calculated one from the Alexandria database"}, "ground_state": {"method": "r²SCAN", "program": "dft", "energy_above_hull_meV_per_atom": 29, "magnetic_order": "none"}, "notes_on_the_results": {"notes": ["The plasma frequency is 3.90 eV in the ab plane and 2.59 along c, with a root mean square of 3.52. On their own k-mesh, these sums have 0.55 states per eV and atom at the Fermi level.", "The resistivity times λ is 14.8 × 10⁻¹⁶ Ω m² in the ab plane and 28.2 along c, with a harmonic mean of 17.6."]}, "run_times": {"this_property": ["r²SCAN single point with band energies (10 atoms, 256 k-points, bands at 50 k-points): 30 s on 4 vCPUs (AMD EPYC).", "r²SCAN single point with band energies, 6 runs (10 atoms, 256 k-points): from 16 s (bands at 126 k-points) to 41 s (bands at 680 k-points) on 16 vCPUs (AMD EPYC), summing to 3.0 min.", "BoltzTraP2, band interpolation and Boltzmann transport, 4 runs (10 atoms, 8 bands): from 3 s (50 irreducible k-points) to 5 s (680 irreducible k-points) on 4 vCPUs (AMD EPYC), summing to 16 s.", "Together these used 51 vCPU-minutes."]}}